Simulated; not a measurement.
{"formula": "TiO2", "space_group": "P4_2/mnm", "property": "the elastic constants, and the bulk, shear and Young's moduli", "method": {"name": "small strains, starting from the crystal as relaxed in rev-vdW-DF2", "program": "VASP 6.6.1", "run_in": "rev-vdW-DF2", "as_run": ["VASP strained the relaxed crystal, in rev-vdW-DF2."], "in_general": "The cell is strained slightly along each independent direction, its atoms are relaxed, and the elastic constants are read from the stresses, in the ground state's own method and magnetic order. The moduli are Hill's means for a dense polycrystal at 0 K. They say how a perfect crystal gives at first, and nothing of when it yields or breaks. Our DFT code, VASP or ABINIT gives the forces and stresses, and our own scripts fit the constants to them. Outside our DFT code they also relax the atoms, and they correct VASP's stress for its cutoff."}, "notes": ["VASP strained the relaxed crystal, in rev-vdW-DF2."], "caution": "Some of these results are doubtful; see the notes after them.", "values": {"bulk_modulus_in_GPa": null, "shear_modulus_in_GPa": null, "Young's_modulus_in_GPa": null}, "structure": {"cell": {"a": 4.614, "c": 2.956}, "sites": [["Ti", "2a", 0, 0, 0], ["O", "4f", 0.3044, 0.3044, 0]], "relaxed_in": "rev-vdW-DF2", "starting_structure": "a measured one from the Crystallography Open Database"}, "notes_on_the_results": {"notes": ["Stiffness: no reliable result. Two cells with opposite strains lie on average 0.05 meV per atom lower than they would if their stress were linear in the strain, so the stresses give no reliable elastic constants. That happens where the atoms are about to shift off their places, and any strain of that kind tips them.", "A linear fit to the stresses all the same gives, in GPa, C₁₁ = 267, C₁₂ = 190, C₁₃ = 154, C₃₃ = 484, C₄₄ = 119, C₆₆ = 223 (atoms relaxed under strains of about 1%, x along a and y in the plane of a and b). Hill's mean of those gives a bulk modulus of 219 GPa and a shear modulus of 109 GPa. These numbers may be far off, and don't count as results."]}, "run_times": {"this_calculation": ["The learned potential PET-OMat, finite-difference Hessian to precondition DFT's relaxation, 5 runs (6 atoms): 9 to 11 s each on 4 vCPUs (AMD EPYC), summing to 47 s.", "VASP, rev-vdW-DF2 relaxation in a fixed cell for the elastic constants, 5 runs (6 atoms, 300 k-points): from 31 s (1 step) to 2.9 min (4 steps) on 16 vCPUs, summing to 8.0 min.", "Together these used 2.2 vCPU-hours."]}}